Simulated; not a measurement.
{"subject": "A step of wet etching: the Si–H bond of Si(SiH₃)(CH₃)(OH)–H, attacked in water by HO₂⁻, as an oxidant, with 3 further water molecules", "context": "The cluster is a free molecule that stands for one site of silicon with carbon, with no lattice to hold it. The etchant is met in the SC-1 clean. Clusters and etchants are crossed systematically, so this needn't be a workable etch, and one step's rate isn't a film's etch rate.", "cluster_smiles": "C[Si:1](O)([SiH3])[H:2]", "etchant_smiles": "[O-:3][OH:4]", "numbered_atoms": "1 is the centre, 2 leaves it, and 3 or an atom like it attacks, and parts from 4. Protons on N, O, S and halogens are free to move, so the names are of the starting forms.", "total_charge": -1, "method": {"search": "A learned potential (OrbMol-v2), with a correction for the solvent that we fitted to DFT, searched at random for the complexes, intermediates and saddles, with protons passing directly or by way of the other molecules. It kept only paths on which the named etchant breaks the named bond, though a water may bind the centre too, and which leave the cluster's other bonds whole. So an attack by another of the molecules, on another bond or on a capping group may be faster. Most of that search ran on a quicker network that we taught to copy the potential, which then refined the lowest. All structures are closed shells, so no path by way of radicals, or of the solid's own electrons and holes, was searched.", "structures_and_vibrations": "B3LYP-D4 in PySCF, in a C-PCM continuum of water with SMD's radii (but at least 2 Å for metals), then converged the lowest candidates, followed each saddle downhill to both its ends by relaxations in short steps, and gave the vibrations, by differences of its forces. Its basis is def2-SVP on H to F, and def2-TZVP on heavier atoms without the main groups' f functions, with diffuse functions on N, chalcogens and halogens. Every structure, vibration and energy here is from DFT or beyond. ", "energies": "Final energies are single points by PySCF, in the def2-TZVPD basis with density fitting, in SMD's continuum of water at 25 °C, with SMD18's radii for Br and I and at least 2 Å for each metal. Elements past Kr have def2's scalar-relativistic core potentials, and there is no other relativity, no spin–orbit coupling and no counterpoise correction. The second continuum is C-PCM, with 1.2 times the van der Waals radii (1.32 Å for H, and at least 2.4 Å for metals) and no surface tensions. The values in a vacuum are on the same structures. There most ions with two or more negative charges don't bind their last electrons, which only the basis holds in. CCSD(T) is a composite estimate of its basis limit in a vacuum, with ωB97M-V's solvation energy added: Hartree–Fock in quadruple zeta, MP2's correlation extrapolated from triple and quadruple zeta (both by PySCF), and Psi4's DLPNO-CCSD(T) less its local MP2 in triple zeta, with its normal cut-offs, but for a tight one on pairs and looser ones on triples. The bases are jun-cc-pV(n+d)Z for H, B to F and Al to Cl, cc-pwCVnZ for the d block, and aug-cc-pwCVnZ less its highest diffuse shell for the heavier p block, with core potentials from Cu on. The d block's outer cores and the heavier p block's d shells are correlated, and other cores are frozen. On 14 small reactions of ours, the local approximation was 0.014 eV (0.6% of their mean size) from canonical CCSD(T) on average, and at most 0.04 eV (3%), and bound every complex a little too weakly.", "charges_and_bond_orders": "Charges, Wiberg's bond orders (both in intrinsic atomic orbitals) and frontier levels are ωB97M-V's in SMD. Atoms are numbered by their lines in that point's own structure, and angles are in degrees.", "free_energies": "A free energy adds to each method's energy the zero-point and thermal terms of a rigid rotor and harmonic oscillator, with Grimme's free-rotor entropy for soft modes, at 1 mol/L. Each state is the lowest arrangement that was found for it, with no symmetry number or entropy of conformers, so values are for one bond. Changes of conformer and of hydrogen bonds, the moves of protons away from an intermediate's centre or within the reactants' and products' complexes, and a metal's uptake of water are all taken to be fast.", "barriers_and_rates": "The barrier is the largest rise in free energy along the path, from the separate reactants, their complex, or any intermediate that is reached before that rise's top. B3LYP-D4, with estimated thermal terms, judges which minima off the path are so reached. But where such a minimum seemed deep enough to raise the barrier, and its way in lay within about 30 kJ/mol of that top, ωB97M-V at 25 °C settles it for all methods. Every method's barrier is along the path that is lowest by ωB97M-V, which needn't be its own lowest. Rates are Eyring's, with no tunnelling or recrossing. The continuum is that of pure water at 25 °C at every temperature, which is a rough stand-in for a hot or concentrated bath, and its own entropy is counted in the energy. Bringing molecules together costs a gas's entropy here, so a barrier from the separate reactants probably grows too fast with temperature, by roughly 15 kJ/mol in 100 K, and these rates give no reliable activation energy."}, "known_errors": "These calculations missed their check against measurements, in every method. On 31 measured rates of molecules in water, ωB97M-V's barriers are 13 kJ/mol (17%) off on average, which is over a hundredfold in rate. It orders 49 of 53 clearly different pairs of molecules' rates rightly, but its differences are about as far off as the measured ones are large. Against 19 etch rates of Si, Ge and their compounds, each taken as one site's barrier, it's 27 kJ/mol (30%) off, and orders only 16 of 21 clear pairs rightly, so it doesn't predict selectivities. Its 22 activation energies are 30 kJ/mol (51%) too low on average. No molecule tested an oxidation, fluoride's attack on Si, or any bond of Si or Ge but Si–O, and nothing tested HfO₂, ZrO₂, a low-k film or any III–V compound but AlN. For Si–Si and Si–H bonds, ωB97M-V's barriers are 4 kJ/mol (5%) off on average against five etch rates of silicon, in baths with no oxidant. In our oxidations by peroxides, ωB97M-V is on average 14 kJ/mol (about 12% of the barrier) above CCSD(T) at 100 highest saddles whose O–O is over 1.7 Å, by up to 49, but on average level with it at 292 shorter ones. So a barrier with a long O–O is probably too high, and its choice between two mechanisms with unlike O–O lengths is unreliable. The products' complex is the lowest oxidised form that was found, which may lie further steps beyond the last saddle. In our own tests, three new searches in place of the one, with an earlier and less thorough way of following them up, moved 102 barriers by 4 kJ/mol (6%) on average, 13 of them by over 10, and by at most 26. Converging and vibrating the structures again in a triple-zeta basis on every atom moved 21 smaller cases' barriers by 1.2 kJ/mol (1.4%) on average, and by at most 4. The forces leave out the grid's response. Adding it, on a finer grid, moved 34 structures' free energies by 0.3 kJ/mol on average (0.4% of a typical barrier), and by at most 3.", "separate_reactants": {"about": "The zero of every level is the cluster alone at 1 mol/L, and the etchant together with its waters at 1 mol/L, each in the continuum. The etchant's waters are arranged as in a further search, for forms with fewer hydrogen bonds, whose softer vibrations lower the free energy. ", "cluster": {"centre": "Si2", "centre's_charge": 1.09, "centre's_neighbours": [{"atoms": "Si2–H8", "group": "H, which leaves", "length_ang": 1.492, "bond_order": 0.89, "charge": -0.19}, {"atoms": "Si2–C1", "group": "CH₃", "length_ang": 1.858, "bond_order": 0.88, "charge": -0.9, "angle_from_the_leaving_atom": 110}, {"atoms": "Si2–O3", "group": "OH", "length_ang": 1.675, "bond_order": 0.73, "charge": -0.91, "hydrogen_bonds_accepted": 0, "angle_from_the_leaving_atom": 109}, {"atoms": "Si2–Si4", "group": "SiH₃", "length_ang": 2.355, "bond_order": 0.94, "charge": 0.32, "angle_from_the_leaving_atom": 109}], "highest_filled_eV": -9.575, "lowest_empty_eV": 0.987}, "etchant_with_its_waters": {"molecules": "HO₂⁻ + 3 H₂O", "highest_filled_eV": -8.871, "imaginary_modes_counted_as_real_per_cm": ["54i"]}}, "mechanism": "oxidation in several steps", "lowest_path_found": [{"point": "the reactants' complex", "molecules": "Si₂CH₇O⁻ + H₂O₂ + 3 H₂O", "free_energy_at_25_C_kJ_per_mol": {"ωB97M-V": 8.5, "PBE0-D3(BJ)": 3.6, "r²SCAN-D4": 1.8, "LC-ωPBE-D3(BJ)": 10.2, "CCSD(T)": 8.1, "ωB97M-V in C-PCM": 2.7}, "energy_without_thermal_terms_by_ωB97M-V_kJ_per_mol": -60.3, "centre": "Si2", "centre's_charge": 1.07, "centre's_neighbours": [{"atoms": "Si2–H5", "group": "H, which leaves", "length_ang": 1.503, "bond_order": 0.86, "charge": -0.21}, {"atoms": "Si2–C1", "group": "CH₃", "length_ang": 1.875, "bond_order": 0.83, "charge": -0.91, "angle_from_the_leaving_atom": 107}, {"atoms": "Si2–O3", "group": "O", "length_ang": 1.624, "bond_order": 0.88, "charge": -1.01, "hydrogen_bonds_accepted": 3, "angle_from_the_leaving_atom": 111}, {"atoms": "Si2–Si4", "group": "SiH₃", "length_ang": 2.365, "bond_order": 0.92, "charge": 0.28, "angle_from_the_leaving_atom": 106}]}, {"point": "held point 1", "what": "No lower saddle was found for this part, in which Si2–O6 forms. In its place this is the structure relaxed with Si2–O6 held apart, from which DFT falls to the bonded side when it's let go.", "force_left_on_that_bond_eV_per_ang": 0.13, "free_energy_at_25_C_kJ_per_mol": {"ωB97M-V": 41.9, "PBE0-D3(BJ)": 42.8, "r²SCAN-D4": 39.6, "LC-ωPBE-D3(BJ)": 45.7, "CCSD(T)": 46.4, "ωB97M-V in C-PCM": 41.0}, "energy_without_thermal_terms_by_ωB97M-V_kJ_per_mol": -20.9, "centre": "Si2", "centre's_charge": 1.07, "centre's_neighbours": [{"atoms": "Si2–H5", "group": "H, which leaves", "length_ang": 1.485, "bond_order": 0.91, "charge": -0.17}, {"atoms": "Si2–C1", "group": "CH₃", "length_ang": 1.865, "bond_order": 0.86, "charge": -0.9, "angle_from_the_leaving_atom": 111}, {"atoms": "Si2–O3", "group": "OH", "length_ang": 1.681, "bond_order": 0.73, "charge": -0.91, "hydrogen_bonds_accepted": 0, "angle_from_the_leaving_atom": 103}, {"atoms": "Si2–Si4", "group": "SiH₃", "length_ang": 2.357, "bond_order": 0.94, "charge": 0.33, "angle_from_the_leaving_atom": 111}, {"atoms": "Si2–O6", "group": "O(O)", "length_ang": 3.366, "bond_order": 0, "charge": -0.57, "hydrogen_bonds_accepted": 2, "angle_from_the_leaving_atom": 75}]}, {"point": "intermediate 1", "what": "an adduct", "molecules": "Si₂CH₉O₃⁻ + 3 H₂O", "free_energy_at_25_C_kJ_per_mol": {"ωB97M-V": 25.7, "PBE0-D3(BJ)": 31.7, "r²SCAN-D4": 27.2, "LC-ωPBE-D3(BJ)": 34.4, "CCSD(T)": 29.8, "ωB97M-V in C-PCM": 20.6}, "energy_without_thermal_terms_by_ωB97M-V_kJ_per_mol": -48.0, "centre": "Si2", "centre's_charge": 1.08, "centre's_neighbours": [{"atoms": "Si2–H5", "group": "H, which leaves", "length_ang": 1.496, "bond_order": 0.86, "charge": -0.2}, {"atoms": "Si2–C1", "group": "CH₃", "length_ang": 1.886, "bond_order": 0.84, "charge": -0.88, "angle_from_the_leaving_atom": 121}, {"atoms": "Si2–O3", "group": "OH", "length_ang": 1.819, "bond_order": 0.5, "charge": -0.91, "hydrogen_bonds_accepted": 1, "angle_from_the_leaving_atom": 87}, {"atoms": "Si2–Si4", "group": "SiH₃", "length_ang": 2.369, "bond_order": 0.91, "charge": 0.26, "angle_from_the_leaving_atom": 122}, {"atoms": "Si2–O6", "group": "O(O)", "length_ang": 1.917, "bond_order": 0.42, "charge": -0.55, "hydrogen_bonds_accepted": 1, "angle_from_the_leaving_atom": 78}]}, {"point": "saddle 1", "what": "Between the two ends of its descents, H5–O6 forms, Si2–H5 breaks, O6–O7 breaks and H14 moves from O3 to O7.", "unstable_mode_per_cm": "594i", "that_mode_mostly_changes": ["H5–O6", "O6–O7"], "free_energy_at_25_C_kJ_per_mol": {"ωB97M-V": 74.2, "PBE0-D3(BJ)": 63.1, "r²SCAN-D4": 30.0, "LC-ωPBE-D3(BJ)": 101.0, "CCSD(T)": 62.0, "ωB97M-V in C-PCM": 63.7}, "energy_without_thermal_terms_by_ωB97M-V_kJ_per_mol": 2.6, "centre": "Si2", "centre's_charge": 1.2, "centre's_neighbours": [{"atoms": "Si2–H5", "group": "H, which leaves", "length_ang": 1.626, "bond_order": 0.53, "charge": -0.21}, {"atoms": "Si2–C1", "group": "CH₃", "length_ang": 1.878, "bond_order": 0.81, "charge": -0.9, "angle_from_the_leaving_atom": 99}, {"atoms": "Si2–O3", "group": "OH", "length_ang": 1.738, "bond_order": 0.59, "charge": -0.9, "hydrogen_bonds_accepted": 1, "angle_from_the_leaving_atom": 154}, {"atoms": "Si2–Si4", "group": "SiH₃", "length_ang": 2.366, "bond_order": 0.89, "charge": 0.26, "angle_from_the_leaving_atom": 87}, {"atoms": "Si2–O6", "group": "O(O)", "length_ang": 1.736, "bond_order": 0.61, "charge": -0.56, "hydrogen_bonds_accepted": 1, "angle_from_the_leaving_atom": 63}], "other_changing_bonds": [{"atoms": "H5–O6", "length_ang": 1.759, "bond_order": 0.19}, {"atoms": "O6–O7", "length_ang": 1.682, "bond_order": 0.74}]}, {"point": "the products' complex", "molecules": "Si₂CH₇O₂⁻ + 4 H₂O", "free_energy_at_25_C_kJ_per_mol": {"ωB97M-V": -426.7, "PBE0-D3(BJ)": -424.2, "r²SCAN-D4": -429.9, "LC-ωPBE-D3(BJ)": -421.9, "CCSD(T)": -435.2, "ωB97M-V in C-PCM": -429.8}, "energy_without_thermal_terms_by_ωB97M-V_kJ_per_mol": -509.9, "centre": "Si2", "centre's_charge": 1.42, "centre's_neighbours": [{"atoms": "Si2–H5", "group": "H(O), which leaves", "length_ang": 2.279, "bond_order": 0, "charge": 0.38}, {"atoms": "Si2–C1", "group": "CH₃", "length_ang": 1.87, "bond_order": 0.79, "charge": -0.92}, {"atoms": "Si2–O3", "group": "O", "length_ang": 1.607, "bond_order": 0.95, "charge": -1.08, "hydrogen_bonds_accepted": 2}, {"atoms": "Si2–Si4", "group": "SiH₃", "length_ang": 2.376, "bond_order": 0.85, "charge": 0.22}, {"atoms": "Si2–O6", "group": "OH", "length_ang": 1.678, "bond_order": 0.7, "charge": -0.95, "hydrogen_bonds_accepted": 0}]}], "barrier": {"at_25_C_kJ_per_mol": {"ωB97M-V": 74.2, "PBE0-D3(BJ)": 63.1, "r²SCAN-D4": 39.6, "LC-ωPBE-D3(BJ)": 101.0, "CCSD(T)": 62.0, "ωB97M-V in C-PCM": 63.7}, "range_over_the_methods_kJ_per_mol": 61.4, "that_range_as_percent_of_ωB97M-V's_barrier": 83, "by_ωB97M-V_it_runs": "from the separate reactants to saddle 1", "its_parts_by_ωB97M-V_kJ_per_mol": {"energy_in_a_vacuum": -69.9, "the_continuum": 72.5, "zero_point_energy": 10.5, "thermal_enthalpy": -4.9, "minus_T_times_entropy": 66.0}, "the_same_rise_by_the_structures'_B3LYP-D4_kJ_per_mol": 70.9}, "rates": [{"celsius": 25, "barrier_by_ωB97M-V_kJ_per_mol": 74.2, "log10_of_the_rate_per_second_with_1_mol_per_L_of_etchant": {"ωB97M-V": -0.2, "PBE0-D3(BJ)": 1.7, "r²SCAN-D4": 5.9, "LC-ωPBE-D3(BJ)": -4.9, "CCSD(T)": 1.9, "ωB97M-V in C-PCM": 1.6}, "log10_of_the_dilute_rate_constant_from_the_separate_reactants_by_ωB97M-V_L_per_mol_s": -0.2}, {"celsius": 80, "barrier_by_ωB97M-V_kJ_per_mol": 85.8, "log10_of_the_rate_per_second_with_1_mol_per_L_of_etchant": {"ωB97M-V": 0.2, "PBE0-D3(BJ)": 1.8, "r²SCAN-D4": 5.5, "LC-ωPBE-D3(BJ)": -3.8, "CCSD(T)": 2.0, "ωB97M-V in C-PCM": 1.7}}], "net_reaction": {"about": "That bond's reaction with the neutral reagent, between separate molecules in the continuum with no explicit water, each at 1 mol/L but for water, which is pure. The path's own products may differ from these, as by taking up water. Against eight measured equilibria, ωB97M-V's net reactions are 28 kJ/mol (109%) too favourable for the four in which HF replaces a borate's OH, and 6 (47%) off on average for the rest.", "smiles": "C[SiH](O)[SiH3] + OO >> C[Si](O)(O)[SiH3] + O", "free_energy_at_25_C_kJ_per_mol": {"ωB97M-V": -441.6, "PBE0-D3(BJ)": -434.5, "r²SCAN-D4": -438.2, "LC-ωPBE-D3(BJ)": -441.8, "CCSD(T)": -452.4, "ωB97M-V in C-PCM": -438.8}, "energy_without_thermal_terms_by_ωB97M-V_kJ_per_mol": -459.6}, "other_saddles_or_held_points": {"about": "These are the structures' own B3LYP-D4 energies, with no thermal terms, above the reactants' complex. None is on the paths above.", "list": [{"between": ["the reactants' complex", "the products' complex"], "is_a_saddle": true, "energy_kJ_per_mol": 84.2, "changing_bonds_ang": ["Si–H 1.60", "H–O 1.68", "O–O 1.72"]}]}, "starts_in_the_search": 8048, "series": ["Si(SiH₃)(OH)R–H, in which what changes is the group R on the centre", "Si(SiH₃)(CH₃)(OH)–H with each etchant"], "structures_ang": {"the separate cluster": ["C -1.124 0.175 1.415", "Si -0.576 0.082 -0.359", "O -1.131 -1.384 -0.948", "Si 1.766 0.214 -0.574", "H -0.683 -0.644 2.006", "H -2.222 0.112 1.487", "H -0.802 1.132 1.858", "H -1.189 1.190 -1.148", "H -0.926 -1.612 -1.867", "H 2.182 0.013 -1.990", "H 2.265 1.547 -0.134", "H 2.438 -0.826 0.253"], "the reactants' complex": ["C -1.778 -2.078 -0.408", "Si -0.184 -1.235 -0.922", "O 0.694 -0.711 0.340", "Si -0.699 0.559 -2.376", "H 0.595 -2.222 -1.744", "O -0.569 0.340 2.323", "O -1.524 1.191 1.647", "O 2.312 -2.380 1.611", "O 0.124 3.169 0.826", "O 2.106 1.478 0.102", "H -2.433 -1.383 0.142", "H -1.565 -2.941 0.245", "H -2.327 -2.443 -1.292", "H -0.082 -0.110 1.543", "H 0.527 1.252 -2.872", "H -1.450 0.108 -3.585", "H -1.539 1.600 -1.716", "H -0.965 1.971 1.376", "H 1.682 -1.764 1.132", "H 1.748 -2.896 2.205", "H 0.458 3.713 1.554", "H 0.898 2.611 0.542", "H 1.595 0.606 0.153", "H 2.373 1.565 -0.825"], "held point 1": ["C 0.152 -1.176 -1.585", "Si 1.656 -0.131 -1.235", "O 2.771 -0.244 -2.488", "Si 1.061 2.121 -0.872", "H 2.416 -0.664 -0.075", "O -0.232 0.613 1.450", "O -0.033 1.550 2.554", "O 0.032 -1.832 2.213", "O -2.575 -2.146 1.175", "O -2.677 0.627 0.683", "H -0.550 -1.124 -0.739", "H -0.370 -0.813 -2.486", "H 0.432 -2.230 -1.745", "H 2.500 0.088 -3.357", "H 1.534 2.661 0.433", "H -0.400 2.361 -0.999", "H 1.714 2.974 -1.914", "H 0.587 2.193 2.169", "H -0.012 -0.845 1.943", "H 0.731 -2.212 1.661", "H -1.660 -2.154 1.538", "H -2.710 -1.201 0.938", "H -2.671 0.895 -0.248", "H -1.697 0.687 0.985"], "intermediate 1": ["C 0.717 2.581 1.060", "Si 0.118 0.985 0.254", "O -1.644 1.223 0.636", "Si 0.208 -0.969 1.591", "H -0.272 0.944 -1.189", "O 1.793 0.583 -0.587", "O 2.934 0.453 0.310", "O 1.445 -1.746 -1.875", "O -1.310 -2.333 -2.057", "O -3.065 -0.649 -0.634", "H 0.428 3.435 0.423", "H 0.234 2.729 2.039", "H 1.807 2.612 1.200", "H -1.853 1.357 1.573", "H -0.797 -1.979 1.149", "H -0.130 -0.667 3.016", "H 1.516 -1.696 1.629", "H 2.902 -0.484 0.576", "H 1.618 -0.864 -1.442", "H 1.789 -1.656 -2.775", "H -0.375 -2.053 -1.949", "H -1.851 -1.694 -1.542", "H -3.630 -0.181 -1.267", "H -2.581 0.071 -0.138"], "saddle 1": ["C 0.723 2.201 1.944", "Si 0.292 1.064 0.513", "O -0.626 -0.200 1.275", "Si -1.482 1.908 -0.807", "H 1.301 1.673 -0.607", "O 1.607 0.052 0.005", "O 1.661 -1.464 0.731", "O -2.188 -1.707 -0.356", "O 0.194 -3.040 -1.015", "O 1.266 -0.947 -2.617", "H 1.028 3.200 1.594", "H -0.127 2.317 2.636", "H 1.565 1.773 2.516", "H -0.034 -0.908 1.591", "H -1.544 1.216 -2.129", "H -1.238 3.350 -1.115", "H -2.863 1.829 -0.237", "H 2.621 -1.518 0.870", "H -2.838 -2.179 0.186", "H -1.688 -1.132 0.282", "H 0.774 -2.573 -0.368", "H -0.701 -2.679 -0.823", "H 1.458 -0.472 -1.781", "H 0.839 -1.765 -2.286"], "the products' complex": ["C 0.816 2.742 1.547", "Si 0.392 1.235 0.525", "O -0.284 0.039 1.360", "Si -1.035 1.901 -1.255", "H 1.867 -0.132 -0.548", "O 1.847 0.786 -0.182", "O 1.810 -1.881 -0.945", "O 1.113 -2.146 1.728", "O -0.724 -2.134 -2.072", "O -2.104 -1.348 0.133", "H -0.094 3.184 1.986", "H 1.496 2.468 2.373", "H 1.310 3.515 0.936", "H 0.563 -1.300 1.632", "H -1.167 0.856 -2.314", "H -0.541 3.128 -1.953", "H -2.426 2.218 -0.810", "H 0.943 -1.989 -1.403", "H 0.470 -2.849 1.900", "H 1.612 -2.117 -0.007", "H -0.858 -1.416 -2.709", "H -1.263 -1.866 -1.280", "H -2.336 -2.088 0.713", "H -1.408 -0.808 0.644"]}, "run_times": ["search by a learned potential (OrbMol-v2) plus a model of solvation (24 atoms): 897 s on 32 vCPUs (AMD EPYC).", "convergence of saddles, with the descents to their ends, by B3LYP-D4 in C-PCM water, in PySCF, 3 runs (24 atoms): 406 to 872 s each on 8 vCPUs (AMD EPYC).", "relaxation of the lowest candidates by B3LYP-D4 in C-PCM water, in PySCF, 3 runs (24 atoms): 302 to 490 s each on 8 vCPUs (AMD EPYC, Intel Xeon).", "vibrations by B3LYP-D4 in C-PCM water, in PySCF, 5 runs (24 atoms): 371 to 530 s each on 16 vCPUs (AMD EPYC, Intel Xeon).", "def2-TZVPD single points in PySCF, in four functionals in SMD water, and in ωB97M-V also in C-PCM and a vacuum, 12 runs (3 to 24 atoms): 18 to 799 s each on 4 vCPUs (AMD EPYC, Intel Xeon).", "search by a learned potential (OrbMol-v2) plus a model of solvation, 3 runs (12 to 13 atoms): 20 to 329 s each on 16 vCPUs (AMD EPYC).", "relaxation of the lowest candidates by B3LYP-D4 in C-PCM water, in PySCF, 5 runs (3 to 13 atoms): 17 to 139 s each on 4 vCPUs (AMD EPYC).", "vibrations by B3LYP-D4 in C-PCM water, in PySCF, 5 runs (3 to 13 atoms): 7 to 262 s each on 4 vCPUs (AMD EPYC).", "search by a learned potential (OrbMol-v2) plus a model of solvation, 2 runs (3 to 4 atoms): 10 to 60 s each on 4 vCPUs (AMD EPYC)."]}